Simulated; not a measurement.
{"series": "desorption of a group V dimer, as the top layers change (reaction: 2 As (top layer) → As₂(g) + a dimer vacancy; crystal: Si; face: (001)-2×1; cover of the other sites: none; strain: strained by −3.0% in its plane; at the two atoms of one dimer (bare As and bare As))", "what_changes": "the top layers", "about": "These values are gathered from the members' own records, and the series may have further members that aren't given here. A pair of members is compared in the methods that have both. The methods disagree on it if two put it in opposite orders, each by more than any stated margin, and it's otherwise too close to tell if one is within that margin. Signs are counted likewise. A percentage is null where the mean size is within the margin. Agreement between methods doesn't show that they're right.", "quantities": [{"quantity": "the reaction energy, in eV", "methods_and_checks": ["Plane-wave PAW DFT on slabs in the DFT code, with no zero-point terms. A learned potential proposed the structures, r²SCAN+rVV10 converged them, and any other method is a single point on those. This sort of step hasn't been checked against measurements. Where 17 of our saddles' energies from the gas were set against experiments, mostly for small molecules on silicon and metals, r²SCAN+rVV10 was off by 0.38 eV on average (70% of their mean size), and too low in 16. On the same structures the error was 0.30 eV (55%) in rev-vdW-DF2, 0.28 eV (51%) in RPBE. RPBE has no dispersion term, so can put a state that dispersion binds, as it does a large adsorbed molecule, far too high. The methods' agreement is therefore also counted without it."], "members": [{"member": "one whole layer of the element that leaves", "note": "Its own record lists a doubt.", "r²SCAN+rVV10": 6.0, "HSE06-D3(BJ)": 6.56, "rev-vdW-DF2": 5.25, "RPBE": 4.37}, {"member": "the crystal's own", "r²SCAN+rVV10": 4.67, "HSE06-D3(BJ)": 5.31, "rev-vdW-DF2": 4.15, "RPBE": 3.36}], "agreement": {"margin": 0.03, "all methods but RPBE": {"on_each_member's_sign": {"agree": 2, "disagree": 0}, "on_each_pair's_order": {"agree": 1, "disagree": 0}}, "all methods": {"on_each_member's_sign": {"agree": 2, "disagree": 0}, "on_each_pair's_order": {"agree": 1, "disagree": 0}}, "HSE06-D3(BJ) against r²SCAN+rVV10": {"on_each_member's_sign": {"agree": 2, "disagree": 0}, "on_each_pair's_order": {"agree": 1, "disagree": 0}, "mean_difference": 0.6, "mean_absolute_difference_as_percent_of_the_mean_size": 11.2, "mean_absolute_difference_in_changes_between_members_as_percent_of_their_mean_size": 6.0}, "rev-vdW-DF2 against r²SCAN+rVV10": {"on_each_member's_sign": {"agree": 2, "disagree": 0}, "on_each_pair's_order": {"agree": 1, "disagree": 0}, "mean_difference": -0.635, "mean_absolute_difference_as_percent_of_the_mean_size": 11.9, "mean_absolute_difference_in_changes_between_members_as_percent_of_their_mean_size": 17.3}, "RPBE against r²SCAN+rVV10": {"on_each_member's_sign": {"agree": 2, "disagree": 0}, "on_each_pair's_order": {"agree": 1, "disagree": 0}, "mean_difference": -1.47, "mean_absolute_difference_as_percent_of_the_mean_size": 27.6, "mean_absolute_difference_in_changes_between_members_as_percent_of_their_mean_size": 24.1}}}]}